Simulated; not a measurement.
{"formula": "CrPd6Zn5", "space_group": "Cmmm", "property": "Bader charges", "method": {"name": "r²SCAN, with Bader's analysis of the density", "program": "our DFT code", "known_error": "In our tests on over 100 crystals, our DFT code's and VASP's mean charges of an element differed by 0.01 e in the median, and by about 0.3 e at most, in perchlorates, where our DFT code's match a calculation with all the electrons."}, "notes": ["Sites are numbered by element in the order of the structure's list, and are given only where an element's atoms differ by 0.05 e or more.", "A Bader charge is not an oxidation state: in a salt it's usually smaller, and in an alloy it also counts how the atoms share the space.", "Our own script averages the atoms' charges, and gives any maximum of the density on a bond between two like atoms of a non-metal or metalloid to those atoms.", "Electrons between the atoms, as in an electride, count as an atom's unless the density has a maximum there.", "The remaining notes are on the crystal's structure and ground state.", "r²SCAN puts the magnetic metals Cr, Fe and Co too low in energy beside many of their compounds, so one that has been made can seem unstable, most of all where that element is among its competing phases.", "r²SCAN can give a metal moments that are too large, or that the real one lacks, and can choose the wrong order."], "values": {"mean_charges_e": {"Cr": 0.89, "Pd": -0.52, "Zn": 0.45}, "charges_of_unlike_sites_e": {"Pd1": -0.56, "Pd2": -0.5}, "mean_basin_volumes_Å3": {"Cr": 10.9, "Pd": 16.9, "Zn": 11.4}}, "structure": {"cell": {"a": 4.103, "b": 12.273, "c": 6.728}, "sites": [["Cr", "2a", 0, 0, 0], ["Pd", "4l", 0, 0.5, 0.2576], ["Pd", "8n", 0, 0.1687, 0.2533], ["Zn", "2d", 0, 0, 0.5], ["Zn", "4i", 0, 0.3363, 0], ["Zn", "4j", 0, 0.3346, 0.5]], "relaxed_in": "r²SCAN", "starting_structure": "a calculated one from the Alexandria database"}, "ground_state": {"method": "r²SCAN", "program": "our DFT code", "energy_above_hull_meV_per_atom": 11, "magnetic_order": "antiferromagnetic"}, "run_times": {"this_property": ["Our DFT code, r²SCAN single point with Bader charges (24 atoms, 240 k-points, spin-polarised): 1.9 min on 16 vCPUs (AMD EPYC)."]}}